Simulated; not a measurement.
{"formula": "Ca3Al2Si3O12", "space_group": "Ia-3d", "property": "relaxed structure and ground state", "method": {"name": "BEEF-vdW", "program": "VASP 6.6.1", "in_general": "The crystal is relaxed with density functional theory in VASP, a plane-wave PAW code, using BEEF-vdW, a nonlocal van der Waals functional that was trained on molecules, solids and surfaces, with spin. DFT starts from a learned potential's guess (PET-MAD or PET-OMat) where that lies near the starting structure, and from the starting structure too where the guess goes far. A few collinear magnetic orders are tried wherever a moment survives, and the relaxation keeps the starting symmetry unless such an order lowers it. All this is at 0 K, for perfectly ordered crystals, without zero-point energy, spin–orbit coupling or a Hubbard U. VASP gives the energies, forces and stresses, and our own optimiser moves the atoms and the cell, with the stress corrected for the finite cutoff."}, "structure": {"cell": {"a": 11.974}, "sites": [["Ca", "24c", 0.125, 0, 0.25], ["Al", "16a", 0, 0, 0], ["Si", "24d", 0.375, 0, 0.25], ["O", "96h", 0.0381, 0.0446, 0.6515]], "relaxed_in": "BEEF-vdW", "starting_structure": "a measured one from the Crystallography Open Database", "before_relaxation": {"space_group": "Ia-3d", "cell": {"a": 11.847}, "sites": [["Ca", "24c", 0.125, 0, 0.25], ["Al", "16a", 0, 0, 0], ["Si", "24d", 0.375, 0, 0.25], ["O", "96h", 0.0382, 0.0453, 0.6514]]}}, "values": {"volume_Å3_per_atom": 10.73, "density_g_per_cm3": 3.49, "formation_energy_eV_per_atom": -3.058, "band_gap_eV": 5.19, "least_direct_gap_eV": 5.19, "magnetic_order": "none"}, "measured": ["Measured at 293 K: a = 11.847 Å (Geiger and Armbruster, American Mineralogist 82, 740, 1997; COD 9001868). The relaxed volume is 3.2% larger. In the measured cell, the relaxed fractional coordinates put every atom within 0.01 Å of its measured place."], "notes_on_the_results": {"notes": ["Relaxed Ca₃Al₂Si₃O₁₂: space group Ia-3d, 80 atoms in the primitive cell, 10.73 Å³ per atom, 3.49 g/cm³", "Neighbours: Ca has 8 O (4 at 2.34 and 4 at 2.52 Å). Al has 6 O at 1.95 Å [AlO₆ octahedron]. Si has 4 O at 1.66 Å [SiO₄ tetrahedron, angles 102 to 113°]. O has 1 Si at 1.66 Å, 1 Al at 1.95 Å (Si–O–Al 136°) and 2 Ca at 2.34 and 2.52 Å. The shortest Ca–Si distance is 2.99 Å, Ca–Al 3.35 Å, Al–Si 3.35 Å, Ca–Ca 3.67 Å and Si–Si 3.67 Å.", "Formation energy: −3.058 eV per atom, from fcc Ca (space group Fm-3m), fcc Al (space group Fm-3m), Si (space group Fd-3m) and O₂ molecules.", "Magnetism: no moments survive from a start with parallel spins.", "Band gap (BEEF-vdW): 5.19 eV, direct, at Γ."]}, "run_times": {"this_calculation": ["The learned potential PET-MAD, first guess at the structure, which DFT may not use (80 atoms): 11 s on 4 vCPUs (Intel Xeon).", "VASP, BEEF-vdW single point, 2 runs (80 atoms): 6.1 min (2×2×2 k-mesh, spin-polarised, light settings) and 6.7 min (3×3×3 k-mesh) on 32 vCPUs.", "The learned potential PET-OMat, finite-difference Hessian to precondition DFT's relaxation (80 atoms): 12 s on 4 vCPUs (AMD EPYC).", "VASP, BEEF-vdW relaxation (80 atoms, 2×2×2 k-mesh, 3 steps): 13 min on 32 vCPUs (AMD EPYC).", "VASP, BEEF-vdW single point with band energies (80 atoms, 3×3×3 k-mesh, bands at 10 k-points): 10 min on 32 vCPUs (Intel Xeon).", "Together these used 19 vCPU-hours."]}}